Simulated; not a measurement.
{"formula": "Sc4Nb2Ga3C3", "space_group": "C2/c", "property": "electric field gradients and quadrupole couplings", "method": {"name": "r²SCAN", "program": "dft", "known_error": "In our tests on 74 crystals, 83 quadrupole couplings of various elements lay typically 10% from the measured ones, and within 25% four times in five, though small ones can be far off."}, "notes": ["The gradients are for atoms at rest. Vzz is the tensor's principal value of largest size. A coupling is the size of eQVzz/h, for the isotope's tabulated quadrupole moment Q (Stone, IAEA, INDC(NDS)-0833, 2021). A site's number counts its element's sites in the structure's order."], "caution": "Some of these results are doubtful; see the notes after them.", "structure": {"cell": {"a": 9.803, "b": 5.656, "c": 14.251, "beta": 103.76}, "sites": [["Sc", "8f", 0.1152, 0.0757, 0.0946], ["Sc", "8f", 0.2139, 0.0889, 0.4055], ["Nb", "8f", 0.0606, 0.4127, 0.922], ["Ga", "4e", 0, 0.8603, 0.25], ["Ga", "8f", 0.1374, 0.4467, 0.2485], ["C", "4c", 0.25, 0.25, 0], ["C", "8f", 0.0793, 0.262, 0.5]], "relaxed_in": "r²SCAN", "starting_structure": "a calculated one from the Open Quantum Materials Database"}, "values": {"sites": {"Sc1": {"Vzz_1e21_V_per_m2": 1.36, "asymmetry": 0.47, "isotope": "45Sc", "quadrupole_coupling_size_MHz": 7.24, "highest_NQR_line_MHz": 1.52}, "Sc2": {"Vzz_1e21_V_per_m2": 1.36, "asymmetry": 0.47, "isotope": "45Sc", "quadrupole_coupling_size_MHz": 7.26, "highest_NQR_line_MHz": 1.52}, "Nb": {"Vzz_1e21_V_per_m2": 2.77, "asymmetry": 0.32, "isotope": "93Nb", "quadrupole_coupling_size_MHz": 21.4, "highest_NQR_line_MHz": 3.54}, "Ga1": {"Vzz_1e21_V_per_m2": -16.2, "asymmetry": 0.49, "Vzz_axis": "at 89° to its shortest bond (to Ga)", "isotope": "69Ga", "quadrupole_coupling_size_MHz": 67.0, "highest_NQR_line_MHz": 34.8}, "Ga2": {"Vzz_1e21_V_per_m2": -16.3, "asymmetry": 0.5, "Vzz_axis": "at 88° to its shortest bond (to Ga)", "isotope": "69Ga", "quadrupole_coupling_size_MHz": 67.3, "highest_NQR_line_MHz": 35.0}, "C1": {"Vzz_1e21_V_per_m2": -1.29, "asymmetry": 0.14}, "C2": {"Vzz_1e21_V_per_m2": 0.71, "asymmetry": 0.22}}}, "ground_state": {"method": "r²SCAN", "program": "dft", "energy_above_hull_meV_per_atom": 28, "magnetic_order": "none"}, "notes_on_the_results": {"notes": ["By Löwdin's projections, Ga1's p orbital along the axis of Vzz holds 1.09 electrons, and the two across it 0.66 each on average; Ga2's p orbital along the axis of Vzz holds 1.09 electrons, and the two across it 0.66 each on average. These counts move charge from anions to cations, so they compare only between sites with like neighbours, and to about 0.03 electron. In our tests such counts followed large changes of a gradient, but not always those of about 10%.", "At Sc1, Sc2, Nb, C1 and C2, a coarser mesh of k-points may change the gradient by up to a quarter, or by 0.04 × 10²¹ V/m² where it is small."]}, "run_times": {"this_property": ["r²SCAN single point with electric field gradients, 2 runs (24 atoms): 27 s (243 k-points) and 46 s (484 k-points) on 16 vCPUs (AMD EPYC).", "r²SCAN single point (24 atoms, 243 k-points): 40 s on 16 vCPUs (AMD EPYC).", "Together these used 30 vCPU-minutes."]}}